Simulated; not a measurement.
{"formula": "BaC2", "space_group": "I4/mmm", "property": "relaxed structure and ground state", "method": {"name": "r²SCAN", "program": "ABINIT 10.8.3", "in_general": "The crystal is relaxed with density functional theory in ABINIT, a plane-wave PAW code, using r²SCAN, a meta-GGA functional, with spin. DFT starts from a learned potential's guess (PET-MAD or PET-OMat) where that lies near the starting structure, and from the starting structure too where the guess goes far. A few collinear magnetic orders are tried wherever a moment survives, and the relaxation keeps the starting symmetry unless such an order lowers it. All this is at 0 K, for perfectly ordered crystals, without zero-point energy, spin–orbit coupling, a Hubbard U or long-range dispersion forces. ABINIT's PAW files are the JTH set, which was made with PBE."}, "structure": {"cell": {"a": 4.413, "c": 7.279}, "sites": [["Ba", "2a", 0, 0, 0], ["C", "4e", 0, 0, 0.4136]], "relaxed_in": "r²SCAN", "starting_structure": "a calculated one from the Materials Project", "before_relaxation": {"space_group": "I4/mmm", "cell": {"a": 4.407, "c": 7.269}, "sites": [["Ba", "2a", 0, 0, 0], ["C", "4e", 0, 0, 0.413]]}}, "values": {"volume_Å3_per_atom": 23.62, "density_g_per_cm3": 3.78, "formation_energy_eV_per_atom": -0.061, "band_gap_eV": 1.94, "least_direct_gap_eV": 2.61, "magnetic_order": "none"}, "notes_on_the_results": {"notes": ["Relaxed BaC₂: space group I4/mmm, 3 atoms in the primitive cell, 23.62 Å³ per atom, 3.78 g/cm³", "Neighbours: Ba has 10 C (2 at 3.01 and 8 at 3.18 Å). C has 1 C at 1.26 Å and 5 Ba (1 at 3.01 and 4 at 3.18 Å).", "Formation energy: −0.061 eV per atom, from bcc Ba (space group Im-3m) and graphite (space group P6_3/mmc).", "Magnetism: no moments survive from a start with parallel spins.", "Band gap (r²SCAN): 1.94 eV, indirect, from a point near k = (0.3, 0.03, 0.58) to the zone-boundary point k = (0.5, 0.5, 0). The least direct gap is 2.61 eV, at the zone-boundary point k = (0.5, 0.5, 0). Here k is in the reciprocal axes of the conventional cell."]}, "run_times": {"this_calculation": ["ABINIT, r²SCAN single point, 2 runs (3 atoms): 41 s (75 k-points, spin-polarised, light settings) and 45 s (256 k-points) on 16 vCPUs (Intel Xeon).", "The learned potential PET-OMat, finite-difference Hessian to precondition DFT's relaxation (3 atoms): 9 s on 4 vCPUs (Intel Xeon).", "ABINIT, r²SCAN relaxation (3 atoms, 75 k-points, 3 steps): 69 s on 16 vCPUs (Intel Xeon).", "ABINIT, r²SCAN single point with band energies (3 atoms, 5×5×5 k-mesh, bands at 127 k-points): 60 s on 16 vCPUs (Intel Xeon).", "Together these used 58 vCPU-minutes."]}}